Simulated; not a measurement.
{"formula": "Rb2CeThSe4", "space_group": "P2/m", "property": "band gap", "method": {"name": "HSE06, without phonons or spin–orbit coupling", "program": "dft", "known_error": "In our tests HSE06 left no gap in two magnets that are measured to have one of about 1 eV or more."}, "notes": ["The calculation keeps the crystal's symmetry, so it could miss a gap that needs orbitals or charges to order, or atoms to pair.", "The remaining notes are on the crystal's structure and ground state.", "r²SCAN leaves the 4f electron of trivalent Ce at the Fermi level, which can make an insulator a metal. A partly filled 4f shell has several states in r²SCAN, and a calculation can end in one that is up to 0.1 eV per atom above the lowest.", "r²SCAN+rVV10 can give a metal moments that are too large, or that the real one lacks, and can choose the wrong order."], "caution": "The crystal's structure or ground state is in some doubt; see the notes after the results.", "structure": {"cell": {"a": 7.506, "b": 4.318, "c": 8.322, "beta": 107.37}, "sites": [["Rb", "1a", 0, 0, 0], ["Rb", "1e", 0.5, 0.5, 0], ["Ce", "1f", 0, 0.5, 0.5], ["Th", "1g", 0.5, 0, 0.5], ["Se", "2m", 0.243, 0, 0.7067], ["Se", "2n", 0.2699, 0.5, 0.2931]], "relaxed_in": "r²SCAN+rVV10", "starting_structure": "a calculated one from the Alexandria database"}, "values": {"band_gap_eV": 0.0}, "ground_state": {"method": "r²SCAN+rVV10", "program": "dft", "energy_above_hull_meV_per_atom": 32, "band_gap_eV": 0.0, "band_gap_with_spin_orbit_eV": 0.0, "magnetic_order": "antiferromagnetic", "kind_of_order_is_decided_in_this_method": false}, "notes_on_the_results": {"notes": ["The remaining notes are on the crystal's structure and ground state.", "The magnetic order is undecided, since the lowest states are too close to rank with confidence."]}, "run_times": {"this_property": ["HSE06 single point with band energies, with its SCF unconverged (16 atoms, 32 k-points, bands at 11 k-points, spin-polarised): 3.6 min on 32 vCPUs (Intel Xeon).", "HSE06 single point with band energies, 2 runs (16 atoms, 32 k-points, bands at 11 k-points, spin-polarised): 29 min each on 32 vCPUs.", "PBEsol+U single point, 2 runs (16 atoms, 6 k-points, spin-polarised): 8 to 30 s each on 4 vCPUs.", "PBEsol+U search for the lowest filling of the orbitals (16 atoms, 6 k-points, spin-polarised, light settings): 44 s on 4 vCPUs (AMD EPYC).", "Together these used 33 vCPU-hours."]}}